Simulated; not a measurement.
{"formula": "Tl2VBr4", "space_group": "Pbam", "property": "effective masses", "method": {"name": "r²SCAN+U+rVV10 without spin–orbit coupling or phonons, as the bare bands' conductivity masses, averaged over each edge's carriers at 300 K", "program": "The DFT code and BoltzTraP2 26.3.1", "known_error": "We have no test on magnets, whose masses depend strongly on the functional and the U."}, "notes": ["A carrier's mass is the harmonic mean over directions.", "The distance to the next band is the least at one k-point, among the states within 0.1 eV of the edge.", "A density-of-states mass is that of one band with both spins which would hold as many carriers.", "Spin–orbit coupling on its heavy atoms can change the masses markedly.", "The moments are held in their order, which a real crystal may have lost at 300 K. Another order, even of nearly the same energy, can halve or double a heavy mass.", "These masses can depend strongly on the U, and with the same U two codes differed by a quarter in one of our tests. Real carriers in such a crystal may hop as small polarons, which are left out.", "Coordinates of k are in the reciprocal axes of the conventional cell.", "The remaining notes are on the crystal's structure and ground state.", "In our tests on five chlorides and bromides, the gap in r²SCAN with a U was up to 1.5 eV too narrow.", "With spin–orbit coupling a gap in r²SCAN+U+rVV10 is usually too narrow, so it needn't be nearer the real one than the gap without.", "r²SCAN+U+rVV10 can choose the wrong magnetic order, or give one to a crystal that really has none."], "caution": "The crystal's structure or ground state is in some doubt; see the notes after the results.", "structure": {"cell": {"a": 8.65, "b": 12.163, "c": 4.02}, "sites": [["Tl", "4g", 0.0732, 0.3352, 0], ["V", "2b", 0, 0, 0.5], ["Br", "4g", 0.1823, 0.0699, 0], ["Br", "4h", 0.1391, 0.808, 0.5]], "relaxed_in": "r²SCAN+U+rVV10 (U = 1 eV on V)", "starting_structure": "a calculated one from the Alexandria database"}, "values": {"electron_mass_mₑ": 0.52, "electron_masses_by_direction_mₑ": {"along c": 0.28, "along a": 0.67, "along b": 1.4}, "electron_density_of_states_mass_mₑ": 0.41, "effective_density_of_conduction_states_at_300_K_per_cm3": 6.6e+18, "conduction_bottom_at": "zone-boundary point k = (0, 0, 0.5)", "distance_to_the_next_conduction_band_of_its_spin_eV": 0.2, "distance_to_the_conduction_bottom_of_the_other_spin_eV": 0.08, "hole_mass_mₑ": 2.4, "hole_masses_by_direction_mₑ": {"along a": 1.9, "along c": 2.7, "along b": 2.9}, "hole_density_of_states_mass_mₑ": 1.7, "effective_density_of_valence_states_at_300_K_per_cm3": 5.4e+19, "valence_top_at": "Γ", "distance_to_the_next_valence_band_of_its_spin_eV": 0.0, "distance_to_the_valence_top_of_the_other_spin_eV": 1.2}, "ground_state": {"method": "r²SCAN+U+rVV10", "program": "dft", "energy_above_hull_meV_per_atom": 28, "magnetic_order": "ferromagnetic", "kind_of_order_is_decided_in_this_method": false}, "notes_on_the_results": {"notes": ["The remaining notes are on the crystal's structure and ground state.", "The magnetic order is undecided, since the lowest states are too close to rank with confidence.", "The gap depends on the order: in r²SCAN+U+rVV10 and on the same k-points, another state, with opposed spins and no net moment, has a gap that is 0.14 eV wider."]}, "run_times": {"this_property": ["r²SCAN+U+rVV10 single point with band energies, 6 runs (14 atoms, 120 k-points, spin-polarised): from 8 s (bands at 30 k-points) to 76 s (bands at 210 k-points) on 16 vCPUs, summing to 4.0 min.", "BoltzTraP2, band interpolation and Boltzmann transport (14 atoms, 10 bands, 527 irreducible k-points): 10 s on 4 vCPUs (AMD EPYC).", "Together these used 65 vCPU-minutes."]}}